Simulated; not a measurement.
{"title": "The binding of Al–Al pairs in Cu", "host": {"structure": "face-centred cubic", "space_group": "Fm-3m (225)", "sites_in_the_supercell": 108, "its_shortest_side_Å": 10.7}, "method": "Plane-wave PAW DFT in VASP 6.6.1, at 0 K and with no zero-point energy, in one periodic supercell of the ideal crystal. The learned potential PET-MAD proposed starts, and r²SCAN relaxed them. PBEsol and RPBE are single points on those structures, scaled to each one's own volume, and might themselves prefer others. All three share r²SCAN's corrections for a denser k-mesh and for elastic images. Relaxations were at a fixed lattice, at 420 eV on a 2×2×2 shifted mesh. The pairs' began shaken, and any symmetry that they nearly ended with was then made exact. The guests' values are from final single points at 500 eV, on a 4×4×4 shifted mesh, with Gaussian smearing of 0.2 eV extrapolated to none. The denser mesh is 6×6×6 shifted, with r²SCAN's density held, so VASP warns of its stress and forces, which aren't used. The potential relaxed 16 placings of the pair, and r²SCAN 3 of those: the nearest few, and the potential's lowest. So a lower form, or a bound one further apart, can have been missed. No run with a guest had spin.", "definitions": "A binding energy is the total energy of the two lone guests' cells, less that of the pair's cell and the perfect one, so it's positive where they attract. It's corrected for each cell's elastic energy with its periodic images, by point dipoles in an anisotropic continuum, from r²SCAN's stresses and stiffness in all three methods. Each guest is on the site that r²SCAN found lowest for it alone, of those listed as tried, and may shift in a pair. Only the lowest place of each sort is given, and another, such as a second kind of void, can lie within 0.03 eV. The host lacks only the atoms that the guests replace. No further vacancy, antisite or third guest takes part, and nothing precipitates, though any of those may lie far lower. Spins are collinear, with no spin–orbit coupling. A relaxation volume is that by which the free crystal would swell, and a moment is that in the atom's own sphere. A guest's neighbours are the host's atoms up to 0.35 Å beyond its nearest. A lone guest's offset of under 0.1 Å from its site may only be left from a shaken start.", "lab_check": "Pairs of two substitutional guests narrowly missed one of our marks against measurements. For five first-neighbour pairs of In in Cu and Ag, measured by perturbed angular correlation (tabulated by Baumvol et al., Phys. Rev. B 22, 5115), r²SCAN's mean error is 0.032 eV, or 29% of their mean binding, where the mark was 30%. But its mean error in their differences is 78% of the mean difference, where the mark was 70%. The sign is right in those five, and in five of six others of In in Ag (measured by Sternik and Królas). The sixth, In–Mn, attracts in the lab, while r²SCAN finds next to no binding. No other host, and no non-metal guest, was checked.", "known_errors": "The cell's size is probably the largest error. Going from 108 to 256 atoms moved r²SCAN's binding energy of the closest pair by 0.004 eV (2%) for Al–Al in Cu and 0.005 (10%) for Cu–Cu in Al, but by 0.08 (48%) for Ti–O in Al, whose greatest fell by 0.06 (60%). So one of under about 0.1 eV may be the cell's, even where the methods agree. Relaxing at the coarser settings can leave 0.02 eV, which is 20% of a weak binding of 0.1 eV. In five cases, denser meshes moved r²SCAN's by up to 0.024 eV (at most 14% of a case's largest), and the other two methods', with the shared correction, by up to 0.04 (at most 42%). In two, a higher cutoff with harder datasets moved them by up to 0.008 eV (5%). Those tests moved a lone guest's relaxation volume by up to 1.3 Å³ (20%). A harder search with the same potential, from another seed, found no lower pair in 6 of 6 cases. All these tests were in Al or Cu, but for one of the self-consistent mesh in Mo. Halving the smearing moves a binding energy by 0.005 eV on average (5% of a weak one), and by up to 0.025. No second code has repeated these values.", "host's_volume_per_atom_Å³": {"r²SCAN": 11.39, "PBEsol": 11.31, "RPBE": 12.41}, "lone_guests_in_r²SCAN": {"Al": {"site": "in place of Cu", "neighbours_Å": "12 Cu at 2.54", "off_its_site_Å": 0.0, "Bader_charge": 1.76, "relaxation_volume_Å³": 2.5, "principal_elastic_dipoles_eV": [2.5, 2.5, 2.5]}}, "pairs": [{"distance_Å": 2.7, "binding_energy_eV": {"r²SCAN": -0.176, "PBEsol": -0.191, "RPBE": -0.146}, "of_which_the_corrections_eV": {"for_images": 0.004, "to_the_densest_mesh": 0.055}, "r²SCAN": {"their_sites'_distance_Å": 2.53, "shared_neighbours": 4, "change_in_relaxation_volume_Å³": 0.3, "host's_largest_move_Å": 0.05, "first Al": {"neighbours_Å": "1 Cu at 2.48, 4 Cu at 2.51, 2 Cu at 2.55, 4 Cu at 2.57", "off_its_site_Å": 0.09, "Bader_charge": 1.67}, "second Al": {"neighbours_Å": "1 Cu at 2.48, 4 Cu at 2.51, 2 Cu at 2.55, 4 Cu at 2.57", "off_its_site_Å": 0.09, "Bader_charge": 1.67}}}, {"distance_Å": 3.58, "binding_energy_eV": {"r²SCAN": 0.012, "PBEsol": 0.009, "RPBE": 0.013}, "of_which_the_corrections_eV": {"for_images": 0.002, "to_the_densest_mesh": 0.046}, "r²SCAN": {"their_sites'_distance_Å": 3.57, "shared_neighbours": 4, "host's_largest_move_Å": 0.03, "first Al": {"neighbours_Å": "4 Cu at 2.54, 8 Cu at 2.55", "off_its_site_Å": 0.0, "Bader_charge": 1.75}, "second Al": {"neighbours_Å": "4 Cu at 2.54, 8 Cu at 2.55", "off_its_site_Å": 0.0, "Bader_charge": 1.75}}}, {"distance_Å": 4.39, "binding_energy_eV": {"r²SCAN": -0.001, "PBEsol": -0.002, "RPBE": 0.003}, "of_which_the_corrections_eV": {"for_images": 0.003, "to_the_densest_mesh": 0.037}, "r²SCAN": {"their_sites'_distance_Å": 4.37, "shared_neighbours": 2, "change_in_relaxation_volume_Å³": 0.1, "host's_largest_move_Å": 0.02, "first Al": {"neighbours_Å": "11 Cu at 2.54, 1 Cu at 2.55", "off_its_site_Å": 0.01, "Bader_charge": 1.75}, "second Al": {"neighbours_Å": "11 Cu at 2.54, 1 Cu at 2.55", "off_its_site_Å": 0.01, "Bader_charge": 1.75}}}], "greatest_binding_energy_of_these_eV": {"r²SCAN": 0.012, "PBEsol": 0.009, "RPBE": 0.013}, "the_methods'_agreement": {"the_closest_form": "repels in r²SCAN, PBEsol and RPBE", "each_method's_lowest_form": "is within 0.02 eV of no binding in r²SCAN, PBEsol and RPBE", "methods_that_prefer_another_form_than_r²SCAN's_by_over_0.02_eV": "none"}, "atoms_near_r²SCAN's_lowest_pair_Å": "Al 0.00 0.00 0.00; Al -3.58 0.00 0.00; Cu 1.79 1.80 0.00; Cu 1.79 0.00 1.80; Cu -5.37 1.80 0.00; Cu 1.79 -1.80 0.00; Cu -5.37 0.00 1.80; Cu 1.79 0.00 -1.80; Cu -5.37 -1.80 0.00; Cu -5.37 0.00 -1.80; Cu 0.00 1.80 1.80; Cu -3.58 1.80 1.80; Cu 0.00 -1.80 1.80; Cu 0.00 1.80 -1.80; Cu -3.58 -1.80 1.80; Cu -3.58 1.80 -1.80; Cu 0.00 -1.80 -1.80; Cu -3.58 -1.80 -1.80; Cu -1.79 1.81 0.00; Cu -1.79 0.00 1.81; Cu -1.79 -1.81 0.00; Cu -1.79 0.00 -1.81", "doubts": ["Some of these results are doubtful; see the notes after them."], "notes_on_the_results": {"doubts": ["At 3.58 and 4.39 Å, the correction to the densest mesh is over half the size of r²SCAN's binding energy, and a denser one could change it again. The methods share that correction, so their agreement doesn't test it."]}, "run_times": ["a reference's energy against its size, by r²SCAN in VASP (1 atoms): 138 s on 32 vCPUs (AMD EPYC).", "a reference's energy against its size, by PBEsol in VASP (1 atoms): 50 s on 32 vCPUs (AMD EPYC).", "a reference's energy against its size, by RPBE in VASP (1 atoms): 55 s on 32 vCPUs (AMD EPYC).", "a relaxation by r²SCAN at the quick settings, in VASP, 5 runs (108 atoms): 539 to 1,688 s each on 32 vCPUs (AMD EPYC).", "the strained host, for its stiffness, by r²SCAN in VASP, 6 runs (1 atoms): 391 to 592 s each on 32 vCPUs (AMD EPYC).", "tests of the perfect cell for a distortion and a moment, by r²SCAN in VASP (108 atoms): 4,659 s on 32 vCPUs (AMD EPYC).", "a single point by r²SCAN at the final settings, and on a denser mesh with its density held, in VASP, 5 runs (108 atoms): 1,331 to 12,464 s each on 32 vCPUs (AMD EPYC).", "a search with the learned potential PET-MAD, 2 runs: 51 to 55 s each on 8 vCPUs (AMD EPYC).", "a single point by PBEsol at the final settings, in VASP, 5 runs (108 atoms): 366 to 2,703 s each on 32 vCPUs (AMD EPYC).", "a single point by RPBE at the final settings, in VASP, 5 runs (108 atoms): 449 to 3,215 s each on 32 vCPUs (AMD EPYC, Intel Xeon)."]}